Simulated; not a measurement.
{"formula": "RbAuI2Br2", "space_group": "P2_1/c", "property": "band gap", "method": {"name": "HSE06, without phonons or spin–orbit coupling, but for the values that name the coupling", "program": "dft", "known_error": "In our one test on a compound with trivalent Cu, Ag or Au, the mixed-valent AgO, HSE06's gap was a few tenths of an eV narrower than the measured one, though it often overstates other metals' gaps between d levels."}, "notes": ["HSE06's band edges were sought on its k-mesh, at points where the ground state's bands lie at or near their edges, and where its own levels pointed to a narrower gap. So a place that symmetry doesn't fix is usually taken from those bands, and is only rough.", "The change that spin–orbit coupling makes to the gap is from HSE06 made self-consistent with it.", "Coordinates of k are in the reciprocal axes of the conventional cell."], "structure": {"cell": {"a": 7.464, "b": 6.369, "c": 10.419, "beta": 120.15}, "sites": [["Rb", "2a", 0, 0, 0], ["Au", "2d", 0.5, 0, 0.5], ["I", "4e", 0.4521, 0.1776, 0.8228], ["Br", "4e", 0.1208, 0.5328, 0.8769]], "relaxed_in": "r²SCAN+rVV10", "starting_structure": "a calculated one, made by putting other elements into a structure from the Materials Project or the Crystallography Open Database and relaxing it with the learned potential PET-OMat"}, "values": {"band_gap_eV": 1.63, "gap_type": "indirect", "valence_top_at": "near k = (0.1, 0.37, 0.33)", "conduction_bottom_at": "Γ", "least_direct_gap_eV": 1.7, "least_direct_gap_at": "Γ", "band_gap_with_spin_orbit_eV": 1.5, "least_direct_gap_with_spin_orbit_eV": 1.57}, "ground_state": {"method": "r²SCAN+rVV10", "program": "dft", "energy_above_hull_meV_per_atom": 0, "band_gap_eV": 1.11, "band_gap_with_spin_orbit_eV": 0.98, "magnetic_order": "none"}, "notes_on_the_results": {"notes": ["In hindsight, the test on AgO probably shows no error of HSE06's."]}, "run_times": {"this_property": ["HSE06 single point with band energies (12 atoms, 36 k-points, bands at 7 k-points): 28 s on 32 vCPUs (Intel Xeon).", "HSE06 single point with band energies (12 atoms, 12 k-points, bands at 2 k-points): 32 s on 16 vCPUs (Intel Xeon).", "HSE06+SOC single point with band energies (12 atoms, 12 k-points, bands at 2 k-points): 1.8 min on 32 vCPUs (Intel Xeon).", "Together these used 79 vCPU-minutes."]}}